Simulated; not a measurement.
{"formula": "V2Ru", "space_group": "Cmcm", "property": "orbital make-up of the electronic states", "method": {"name": "r²SCAN, with Löwdin's projections of the states", "program": "our DFT code", "known_error": "In our tests on 61 crystals, our DFT code and VASP agreed within 0.05 eV on a centre and 1 point on a share nine times in ten, but another choice of orbitals often changes a share by 10 to 60% of itself, and typically moves a centre by 0.1 eV, or by 0.3 for an early metal's d and 0.7 for a metal's p."}, "notes": ["Our DFT code projects the states on free atoms' orbitals, made orthogonal by Löwdin's method, and our own script averages over energy, so counts and shares are approximate.", "A shell's centre is the mean energy of the middle 80% of its filled states, over all its element's atoms, and its marks are the means around their 10% and 90% points. Its count includes its share of the bonds, so a formally empty shell has one too.", "Energies are from the Fermi level, and states are counted down to −12 eV, or −17 for V 3d. A shell may have gaps between its marks, so its centre is a mean and needn't be a level. Weight in a distant band can pull a mark far out, and the centre too.", "Densities of states are of both spins, and are converged to about 5%, except beside narrow peaks and in dips. Those at the Fermi level are averaged over about 0.1 eV, so beside a steep edge they take in its tail.", "The rest of the states lies in shells that aren't named, such as most elements' outer s, or in no orbital, as between the atoms. Most metals' empty p shells aren't projected on, so their neighbours' counts and shares take in part of that weight."], "caution": "The crystal's structure or ground state is in some doubt; see the notes after the results.", "structure": {"cell": {"a": 2.962, "b": 12.651, "c": 4.227}, "sites": [["V", "4c", 0, 0.0865, 0.25], ["V", "4c", 0, 0.7499, 0.25], ["Ru", "4c", 0, 0.4176, 0.25]], "relaxed_in": "r²SCAN", "starting_structure": "a calculated one from the Alexandria database"}, "values": {"filled_shells": {"V 3d": {"electrons_per_atom": 3.9, "centre_eV": -2.19, "lower_mark_eV": -4.4, "upper_mark_eV": -0.6}, "Ru 4d": {"electrons_per_atom": 7.3, "centre_eV": -3.52, "lower_mark_eV": -5.0, "upper_mark_eV": -1.8}}, "states_at_the_fermi_level_per_eV_per_atom": 0.57, "mean_states_per_eV_per_atom_in_ranges_from_the_fermi_level": {"−1.5 to 0 eV": 0.81, "−0.3 to 0 eV": 0.59, "0 to 0.3 eV": 0.74, "0 to 1.5 eV": 1.45}, "shares_at_the_fermi_level_percent": {"V 3d": 74, "Ru 4d": 16, "the rest": 10}, "states_at_the_fermi_level_per_eV_per_atom_of_its_element": {"V 3d": 0.64, "Ru 4d": 0.27}}, "ground_state": {"method": "r²SCAN", "program": "our DFT code", "energy_above_hull_meV_per_atom": 11, "magnetic_order": "none"}, "notes_on_the_results": {"notes": ["Within 1.5 eV of the Fermi level the density of states, per eV and atom and averaged over about 0.1 eV, is highest (2.05) at +1.10 eV. Within 1.5 eV of the Fermi level it is lowest (0.55) at −0.10 eV.", "The remaining notes are on the crystal's structure and ground state.", "The crystal lies 11 meV per atom above another structure of this formula, one from OQMD in space group I4/mmm."]}, "run_times": {"this_property": ["Our DFT code, r²SCAN single point with density of states (6 atoms, 1,296 k-points, 8,464-point k-mesh for the density of states): 52 s on 16 vCPUs (Intel Xeon)."]}}